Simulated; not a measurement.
{"formula": "NaSi3BO8", "space_group": "P-1", "property": "the elastic constants, and the bulk, shear and Young's moduli", "method": {"name": "small strains, starting from the crystal as relaxed in r²SCAN+D3", "program": "our DFT code", "run_in": "r²SCAN+D3", "as_run": ["Our DFT code strained the relaxed crystal, in r²SCAN+D3."], "by_quantity": ["bulk modulus: r²SCAN+D3, Hill's mean"], "in_general": "The cell is strained slightly along each independent direction, its atoms are relaxed, and the elastic constants are read from the stresses, in the ground state's own method and magnetic order. The moduli are Hill's means for a dense polycrystal at 0 K. They say how a perfect crystal gives at first, and nothing of when it yields or breaks. Our DFT code, VASP or ABINIT gives the forces and stresses, and our own scripts fit the constants to them. Outside our DFT code they also relax the atoms, and they correct VASP's stress for its cutoff."}, "notes": ["Our DFT code strained the relaxed crystal, in r²SCAN+D3."], "structure": {"cell": {"a": 6.797, "b": 7.154, "c": 7.41, "alpha": 115.68, "beta": 100.58, "gamma": 106.96}, "sites": [["Na", "2i", 0.1314, 0.2627, 0.2467], ["Si", "2i", 0.2095, 0.8161, 0.1962], ["Si", "2i", 0.3191, 0.8003, 0.6004], ["Si", "2i", 0.3536, 0.5428, 0.8164], ["B", "2i", 0.2216, 0.1714, 0.853], ["O", "2i", 0.0032, 0.1419, 0.8727], ["O", "2i", 0.2013, 0.7073, 0.3484], ["O", "2i", 0.2134, 0.9402, 0.7536], ["O", "2i", 0.2349, 0.6487, 0.9805], ["O", "2i", 0.271, 0.2739, 0.7268], ["O", "2i", 0.2744, 0.5658, 0.6062], ["O", "2i", 0.3827, 0.3142, 0.0757], ["O", "2i", 0.4181, 0.0636, 0.3271]], "relaxed_in": "r²SCAN+D3", "starting_structure": "a measured one from the Crystallography Open Database"}, "values": {"bulk_modulus_in_GPa": 79, "shear_modulus_in_GPa": 51, "Young's_modulus_in_GPa": 127}, "notes_on_the_results": {"notes": ["Elastic constants in GPa (atoms relaxed under strains of about 1%, x along a and y in the plane of a and b): C₁₁ = 232, C₁₂ = 14.1, C₁₃ = 52.4, C₂₂ = 178, C₂₃ = 48.9, C₃₃ = 124, C₄₄ = 60.5, C₅₅ = 41.1, C₆₆ = 40.5, C₁₄ = 1.5, C₁₅ = 14.9, C₁₆ = 9.3, C₂₄ = −33.3, C₂₅ = 7.0, C₂₆ = −11.8, C₃₄ = −21.0, C₃₅ = 7.2, C₃₆ = 5.7, C₄₅ = 0.0, C₄₆ = 8.4, C₅₆ = −4.3.", "A polycrystal, by Hill's mean: bulk modulus 79.2 GPa, shear modulus 51.4 GPa, Young's modulus 127 GPa, Poisson's ratio 0.23."]}, "run_times": {"this_calculation": ["Our DFT code, r²SCAN+D3 relaxation in a fixed cell for the elastic constants, 13 runs (26 atoms, 64 k-points): from 13 s to 37 s (both of those: 5 steps) on 16 vCPUs, summing to 5.4 min."]}}